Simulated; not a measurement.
{"material": "amorphous SiO₂/largely crystalline HfO₂ with an oxide layer of 75% Lu and 25% Dy", "family": "dipole layers between amorphous silica and largely crystalline hafnia", "design": {"dopant": "Dy", "codopant": "Lu", "share": 75}, "added_cations_1e14_per_cm2": {"Dy": 1.81, "Lu": 5.44}, "method": "Learned potentials made this structure. NEP89 quenched the two films, and PET-MAD relaxed them, and then, with every mass set to 25 u, melted the middle of the stack at 5000 K, held it at 3200 K for 4.5 ps, cooled it to 1400 K in 9 ps and then to 100 K, and relaxed it. r²SCAN in our DFT code at 500 eV (PAW, Γ point, dipole correction) then relaxed it for up to 12 steps, towards 0.12 eV/Å. Atoms tagged 0 stayed where the potentials put them, and those tagged 2 moved as one body. The undoped stacks' and crystalline oxides' values were calculated beforehand in our DFT code, with the same PAW files. A threshold shift is the vacuum step of a blank, which is the same stack with a layer of HfO₂, less this stack's. The learned potential is poor for open 4f shells, so it melted Y in place of Dy, and only the DFT relaxation tells the two apart. There Dy is trivalent, with its 4f electrons held in the core, so their levels are left out of the gap.", "check_against_measurements": "This method missed its check: for six elements, differences between mean shifts were 0.32 V off, where 0.25 was allowed and predicting no change gives 0.44. That supports a large change's direction, and not its size. The other quantities are unchecked. Measured with Dy alone, in other stacks: about −0.25 V from a 1 nm cap, of which an unknown share reached the interface (Van Elshocht et al., Journal of Vacuum Science and Technology B 27, 209, 2009). No measured shift was compared for Lu.", "limits": "There is no silicon channel, gate metal or fixed charge, and the layer was put at the interface by hand. The potentials have no explicit long-range electrostatics. PET-MAD's energies favour large dipoles more than r²SCAN's do, so it probably exaggerates differences between layers. The slab's free faces can set its gap. The melt's height is fixed by an assumed volume for each oxide, which the added thickness mostly repeats.", "note": "This is one small glass. Its step scatters from glass to glass by 0.6 to 1.2 V, depending on the layer, so only the mean of many is a prediction. A state's shares are as our DFT code divides it among the atoms, and another division would give other shares.", "caution": "Some of these results are doubtful; see the notes after them.", "zero_of_the_shifts": "The blank only adds HfO₂ to HfO₂, which should shift nothing, yet its vacuum step lies 0.26 ± 0.05 V from that of the stack with no layer, for an unknown cause. So the zero of these shifts is unsure by about that much, and those from the blank were mostly more negative than the measured ones.", "threshold_shift_of_all_cells_V": {"mean": -0.384, "standard_error": 0.072, "cells": 127, "mean_from_the_stack_with_no_layer": -0.117}, "r2SCAN": {"vacuum_step_hafnia_less_silica_eV": -1.901, "slab_gap_eV": 3.808, "highest_filled_state_shares": {"O": 0.94, "Si": 0.04, "Hf": 0.0, "Lu": 0.02, "Dy": 0.0}, "lowest_empty_state_shares": {"O": 0.4, "Si": 0.0, "Hf": 0.6, "Lu": 0.0, "Dy": 0.0}, "threshold_shift_V": 0.061, "largest_force_left_eV_per_angstrom": 0.107, "dopants": {"Dy": {"effective_coordination_number": 5.37, "oxygen_bond_angstrom": 2.26, "share_of_its_oxygens_on_Si": 0.42, "share_of_its_oxygens_on_Hf": 0.75}, "Lu": {"effective_coordination_number": 4.75, "oxygen_bond_angstrom": 2.185, "share_of_its_oxygens_on_Si": 0.57, "share_of_its_oxygens_on_Hf": 0.39}}, "Si_O_Si_bridges": 41, "oxygens_on_one_Si": 15, "O_O_bonds": 0}, "structure_from_the_learned_potentials": {"cell_angstrom": [10.5, 10.5, 29.0], "elements": "O Si O Si O O Si Si O Si O Si O O O O Si O O O O Si Si O O O Si O O O O O Si O O O O Si O O O O Si O O Si Si Si O O O Si O O Si O O O O O O Si Si O O O O O Si Si Si Si O Hf O O Hf O O O Hf Hf O O O Hf O Hf O Hf O O Hf O O O O Hf O O O O O Hf Hf O O Hf Hf O O Hf Hf O Hf O O Hf O O O O O O O O Hf O Hf O Hf O O O O O O Hf O O O Hf Hf Hf O O O Lu O Lu O Lu Dy O Lu O Lu O Dy O O O O Lu", "tags": "00111000011111000101011110011001010101110110101111110011011000000000001111222222211212111121222212111111212122222222212111122221112212121111211111111111111111111111", "positions_angstrom": [[10.264, 2.8, 5.289], [2.263, 7.018, 6.833], [3.008, 0.467, 14.874], [8.339, 5.902, 14.224], [3.72, 4.739, 12.672], [3.798, 2.827, 8.078], [10.419, 5.594, 7.329], [8.931, 3.667, 5.798], [3.517, 6.931, 5.83], [3.071, 5.449, 16.592], [6.286, 2.605, 9.345], [4.67, 2.405, 9.437], [7.482, 1.597, 11.601], [4.062, 7.429, 13.274], [2.628, 7.058, 8.414], [5.298, 7.05, 7.654], [6.586, 6.3, 8.246], [8.158, 5.821, 12.671], [7.691, 7.498, 8.311], [8.659, 6.598, 10.494], [1.378, 5.684, 6.65], [1.145, 1.18, 12.078], [4.276, 6.216, 12.198], [8.946, 2.438, 9.678], [0.27, 0.389, 10.774], [4.754, 1.205, 6.137], [3.985, 2.627, 6.474], [6.504, 9.606, 10.606], [5.316, 1.562, 15.416], [5.816, 10.239, 8.107], [1.142, 0.468, 5.919], [5.921, 6.398, 12.025], [9.658, 3.0, 8.359], [2.256, 0.05, 12.242], [2.437, 2.69, 5.925], [1.925, 2.637, 11.879], [10.167, 6.987, 8.105], [7.333, 5.746, 11.174], [4.119, 3.324, 10.632], [4.181, 8.8, 9.766], [7.506, 3.908, 5.011], [1.642, 8.479, 10.41], [5.278, 9.986, 9.65], [3.308, 9.922, 7.229], [10.495, 1.438, 13.186], [5.055, 7.336, 6.067], [0.618, 9.586, 9.821], [9.03, 7.446, 9.191], [6.394, 5.793, 9.738], [6.988, 6.594, 14.877], [9.573, 8.934, 9.737], [3.46, 3.208, 12.1], [1.452, 8.335, 6.325], [1.031, 9.946, 8.326], [3.002, 7.723, 9.832], [4.433, 0.865, 9.911], [5.306, 8.948, 5.843], [3.405, 6.56, 10.864], [7.521, 4.131, 11.147], [5.923, 6.235, 5.201], [10.247, 4.506, 8.511], [1.723, 9.815, 6.904], [6.281, 4.722, 5.773], [6.855, 5.044, 7.262], [4.933, 3.802, 5.845], [8.547, 2.899, 7.18], [9.44, 5.187, 6.107], [0.447, 2.175, 7.774], [0.943, 2.064, 6.204], [4.836, 10.209, 6.802], [4.419, 0.982, 14.194], [7.493, 2.711, 10.46], [1.286, 9.846, 17.767], [8.092, 3.566, 17.884], [0.588, 6.366, 23.925], [0.583, 8.808, 23.987], [9.338, 2.42, 23.564], [2.334, 6.415, 21.967], [4.084, 6.365, 23.924], [2.335, 1.168, 21.983], [2.334, 7.661, 23.556], [5.918, 1.29, 19.884], [6.777, 8.85, 17.813], [9.334, 9.14, 22.174], [2.685, 8.409, 19.554], [5.837, 2.42, 23.564], [4.268, 0.056, 20.231], [2.266, 6.533, 19.809], [8.812, 5.524, 17.818], [2.35, 10.483, 19.415], [5.832, 6.419, 21.966], [7.252, 9.374, 15.251], [0.587, 5.003, 22.448], [2.335, 3.886, 22.167], [7.586, 8.808, 23.989], [0.585, 3.565, 23.983], [7.312, 10.285, 20.364], [9.335, 7.664, 23.557], [7.678, 2.389, 19.546], [4.3, 6.46, 16.486], [9.062, 0.26, 18.32], [2.397, 5.375, 18.13], [3.044, 1.353, 17.77], [9.392, 5.989, 19.756], [4.085, 10.254, 22.465], [7.945, 2.252, 16.446], [9.338, 6.416, 21.97], [4.661, 2.322, 17.154], [7.586, 10.256, 22.467], [5.837, 3.89, 22.169], [7.586, 1.123, 23.942], [2.336, 2.418, 23.565], [0.585, 10.255, 22.465], [9.339, 3.886, 22.165], [7.588, 5.002, 22.446], [0.588, 1.121, 23.941], [4.083, 8.806, 23.985], [9.658, 1.486, 19.825], [4.086, 1.12, 23.94], [4.204, 2.18, 13.114], [4.906, 2.934, 19.254], [9.895, 3.268, 18.759], [0.374, 10.054, 20.271], [5.836, 9.144, 22.177], [7.589, 3.565, 23.979], [5.836, 1.172, 21.983], [5.834, 7.662, 23.556], [5.781, 6.77, 19.061], [6.698, 8.442, 19.676], [7.626, 5.032, 20.293], [4.085, 5.002, 22.448], [2.334, 9.141, 22.174], [6.018, 0.899, 17.896], [9.336, 1.167, 21.984], [0.651, 5.238, 20.37], [7.583, 6.368, 23.92], [0.382, 7.086, 18.702], [10.136, 8.981, 18.546], [1.162, 1.734, 19.572], [3.901, 5.302, 20.364], [4.085, 3.563, 23.981], [9.345, 9.042, 14.633], [7.604, 0.125, 16.755], [5.688, 4.851, 19.649], [4.927, 10.058, 13.571], [8.309, 9.081, 12.891], [9.509, 8.431, 16.725], [9.511, 2.485, 14.826], [0.607, 2.491, 16.188], [1.199, 0.426, 15.943], [6.25, 4.49, 17.689], [6.263, 8.355, 13.476], [10.391, 6.344, 16.403], [1.802, 5.785, 15.679], [8.365, 10.302, 11.219], [8.577, 7.864, 19.683], [2.776, 9.154, 13.592], [3.493, 3.841, 16.549], [1.551, 3.185, 18.031], [0.873, 9.202, 14.594], [8.925, 4.609, 15.049], [9.541, 6.999, 14.513], [9.402, 0.379, 15.544], [6.272, 6.716, 16.903]]}, "structure_after_r2SCAN": {"cell_angstrom": [10.5, 10.5, 29.0], "elements": "O Si O Si O O Si Si O Si O Si O O O O Si O O O O Si Si O O O Si O O O O O Si O O O O Si O O O O Si O O Si Si Si O O O Si O O Si O O O O O O Si Si O O O O O Si Si Si Si O Hf O O Hf O O O Hf Hf O O O Hf O Hf O Hf O O Hf O O O O Hf O O O O O Hf Hf O O Hf Hf O O Hf Hf O Hf O O Hf O O O O O O O O Hf O Hf O Hf O O O O O O Hf O O O Hf Hf Hf O O O Lu O Lu O Lu Dy O Lu O Lu O Dy O O O O Lu", "tags": "00111000011111000101011110011001010101110110101111110011011000000000001111222222211212111121222212111111212122222222212111122221112212121111211111111111111111111111", "positions_angstrom": [[10.264, 2.8, 5.289], [2.263, 7.018, 6.833], [2.998, 0.497, 14.86], [8.289, 5.95, 14.184], [3.698, 4.765, 12.665], [3.798, 2.827, 8.078], [10.419, 5.594, 7.329], [8.931, 3.667, 5.798], [3.517, 6.931, 5.83], [2.946, 5.456, 16.528], [6.276, 2.602, 9.314], [4.662, 2.412, 9.432], [7.441, 1.599, 11.577], [4.062, 7.462, 13.244], [2.628, 7.058, 8.414], [5.298, 7.05, 7.654], [6.586, 6.3, 8.246], [8.123, 5.806, 12.644], [7.691, 7.498, 8.311], [8.657, 6.583, 10.478], [1.378, 5.684, 6.65], [1.128, 1.214, 12.057], [4.263, 6.234, 12.186], [8.934, 2.42, 9.669], [0.264, 0.412, 10.752], [4.754, 1.205, 6.137], [3.985, 2.627, 6.474], [6.456, 9.592, 10.638], [5.305, 1.557, 15.396], [5.816, 10.239, 8.107], [1.142, 0.468, 5.919], [5.902, 6.408, 11.997], [9.658, 3.0, 8.359], [2.23, 0.082, 12.237], [2.437, 2.69, 5.925], [1.912, 2.664, 11.854], [10.167, 6.987, 8.105], [7.316, 5.744, 11.15], [4.123, 3.341, 10.626], [4.149, 8.816, 9.748], [7.506, 3.908, 5.011], [1.623, 8.482, 10.414], [5.255, 9.991, 9.647], [3.308, 9.922, 7.229], [10.483, 1.464, 13.172], [5.055, 7.336, 6.067], [0.609, 9.592, 9.816], [9.031, 7.441, 9.186], [6.378, 5.794, 9.73], [6.941, 6.646, 14.823], [9.57, 8.933, 9.725], [3.444, 3.239, 12.084], [1.452, 8.335, 6.325], [1.031, 9.946, 8.326], [2.982, 7.731, 9.828], [4.42, 0.874, 9.912], [5.306, 8.948, 5.843], [3.384, 6.571, 10.86], [7.507, 4.128, 11.115], [5.923, 6.235, 5.201], [10.247, 4.506, 8.511], [1.723, 9.815, 6.904], [6.281, 4.722, 5.773], [6.855, 5.044, 7.262], [4.933, 3.802, 5.845], [8.547, 2.899, 7.18], [9.44, 5.187, 6.107], [0.447, 2.175, 7.774], [0.943, 2.064, 6.204], [4.836, 10.209, 6.802], [4.399, 1.009, 14.16], [7.473, 2.71, 10.434], [1.17, 9.869, 17.706], [7.946, 3.562, 17.863], [0.414, 6.357, 23.878], [0.409, 8.799, 23.94], [9.163, 2.411, 23.517], [2.159, 6.406, 21.92], [3.909, 6.356, 23.877], [2.16, 1.159, 21.936], [2.16, 7.652, 23.509], [5.762, 1.315, 19.842], [6.658, 8.859, 17.659], [9.16, 9.131, 22.126], [2.466, 8.408, 19.527], [5.662, 2.411, 23.517], [4.117, 0.057, 20.17], [2.092, 6.525, 19.757], [8.62, 5.538, 17.787], [2.199, 10.509, 19.366], [5.657, 6.41, 21.919], [7.208, 9.447, 15.127], [0.413, 4.994, 22.401], [2.16, 3.877, 22.12], [7.411, 8.799, 23.942], [0.411, 3.556, 23.936], [7.15, 10.293, 20.314], [9.16, 7.655, 23.51], [7.544, 2.391, 19.534], [4.184, 6.457, 16.416], [8.904, 0.24, 18.259], [2.276, 5.391, 18.071], [2.914, 1.382, 17.722], [9.217, 6.018, 19.708], [3.911, 10.246, 22.418], [7.858, 2.294, 16.387], [9.163, 6.407, 21.923], [4.545, 2.342, 17.105], [7.412, 10.247, 22.42], [5.662, 3.882, 22.122], [7.412, 1.114, 23.894], [2.161, 2.409, 23.518], [0.411, 10.246, 22.418], [9.164, 3.877, 22.118], [7.414, 4.993, 22.399], [0.414, 1.112, 23.894], [3.909, 8.797, 23.938], [9.501, 1.464, 19.763], [3.912, 1.111, 23.893], [4.191, 2.222, 13.107], [4.758, 2.952, 19.208], [9.755, 3.241, 18.671], [0.198, 10.066, 20.219], [5.662, 9.135, 22.13], [7.414, 3.556, 23.932], [5.661, 1.163, 21.936], [5.66, 7.653, 23.509], [5.649, 6.8, 18.991], [6.568, 8.501, 19.522], [7.461, 5.03, 20.25], [3.91, 4.993, 22.401], [2.16, 9.132, 22.127], [5.914, 0.93, 17.866], [9.162, 1.158, 21.937], [0.474, 5.237, 20.318], [7.409, 6.359, 23.872], [0.224, 7.065, 18.641], [10.034, 8.982, 18.463], [1.015, 1.734, 19.519], [3.738, 5.311, 20.319], [3.91, 3.554, 23.934], [9.316, 9.089, 14.577], [7.491, 0.18, 16.647], [5.526, 4.891, 19.596], [4.89, 10.097, 13.511], [8.328, 9.113, 12.816], [9.418, 8.429, 16.652], [9.456, 2.532, 14.786], [0.548, 2.545, 16.13], [1.162, 0.479, 15.898], [6.089, 4.484, 17.638], [6.251, 8.436, 13.354], [10.243, 6.316, 16.36], [1.674, 5.802, 15.63], [8.353, 10.324, 11.151], [8.433, 7.898, 19.599], [2.746, 9.172, 13.58], [3.381, 3.852, 16.493], [1.434, 3.203, 17.994], [0.831, 9.26, 14.56], [8.876, 4.684, 15.059], [9.492, 7.045, 14.45], [9.349, 0.426, 15.515], [6.166, 6.677, 16.826]]}, "notes_on_the_results": {"known_limit": "Where our DFT code holds a lanthanide's 4f shell in the core, it uses pslibrary's PAW files with an added f projector. That projector was set by agreement with VASP, so a repeat in VASP isn't wholly independent. "}, "run_times": ["melt and quench of 2 cells with the learned potential PET-MAD, 64 runs (164 atoms): 2,667 to 5,602 s each on 4 vCPUs (AMD EPYC, Intel Xeon).", "r²SCAN relaxation in our DFT code, 127 runs (164 atoms): 112 to 2,844 s each on 16 vCPUs (AMD EPYC, Intel Xeon).", "HSE06 single point in our DFT code, 4 runs (164 atoms): 563 to 2,771 s each on 16 vCPUs (AMD EPYC, Intel Xeon)."]}